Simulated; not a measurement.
{"formula": "SrIn2Se4", "space_group": "I422", "property": "effective masses", "method": {"name": "r²SCAN+rVV10 without spin–orbit coupling or phonons, as the bare bands' conductivity masses, averaged over each edge's carriers at 300 K", "program": "The DFT code and BoltzTraP2 26.3.1", "known_error": "In our tests against HSE06 with spin–orbit coupling, r²SCAN's mean masses were 8% off for the electrons of 12 semiconductors and 13% off for the holes of nine, which were mostly too light."}, "notes": ["A carrier's mass is the harmonic mean over directions.", "The distance to the next band is the least at one k-point, among the states within 0.1 eV of the edge.", "Spin–orbit coupling on its heavy atoms can change the masses markedly.", "Coordinates of k are in the reciprocal axes of the conventional cell.", "The remaining notes are on the crystal's structure and ground state.", "The gap in r²SCAN+rVV10 is typically 20 to 30% too narrow, by our tests."], "caution": "Some of these results are doubtful; see the notes after them.", "values": {"electron_mass_mₑ": 0.31, "electron_masses_by_direction_mₑ": {"in the ab plane": 0.51, "along c": 0.17}, "electron_density_of_states_mass_mₑ": 0.49, "effective_density_of_conduction_states_at_300_K_per_cm3": 8.5e+18, "conduction_bottom_at": "Γ", "distance_to_the_next_conduction_band_eV": 1.39, "hole_mass_mₑ": 0.86, "hole_masses_by_direction_mₑ": {"in the ab plane": 0.69, "along c": 1.7}, "hole_density_of_states_mass_mₑ": 2.4, "effective_density_of_valence_states_at_300_K_per_cm3": 9.1e+19, "valence_top_at": "near k = (0.21, 0.21, 0)", "distance_to_the_next_valence_band_eV": 0.05}, "structure": {"cell": {"a": 7.781, "c": 6.678}, "sites": [["Sr", "2a", 0, 0, 0], ["In", "4c", 0, 0.5, 0], ["Se", "8j", 0.1817, 0.6817, 0.25]], "relaxed_in": "r²SCAN+rVV10", "starting_structure": "a calculated one from the Alexandria database"}, "ground_state": {"method": "r²SCAN+rVV10", "program": "dft", "energy_above_hull_meV_per_atom": 43, "magnetic_order": "none"}, "notes_on_the_results": {"notes": ["With spin–orbit coupling the conduction bottom is at a point near k = (0, 0, 0.5), so the electrons' masses may differ from these.", "The remaining notes are on the crystal's structure and ground state.", "The crystal lies 43 meV per atom above another structure of this formula, one from the Materials Project in space group Fddd."]}, "run_times": {"this_property": ["r²SCAN+rVV10 single point with band energies, 2 runs (7 atoms, 45 k-points): 5 s (bands at 1 k-point) and 12 s (bands at 36 k-points) on 4 vCPUs (Intel Xeon).", "r²SCAN+rVV10 single point with band energies, 5 runs (7 atoms, 45 k-points): from 14 s (bands at 241 k-points) to 24 s (bands at 320 k-points) on 16 vCPUs (AMD EPYC), summing to 88 s.", "BoltzTraP2, band interpolation and Boltzmann transport (7 atoms, 5 bands, 683 irreducible k-points): 19 s on 4 vCPUs (AMD EPYC).", "Together these used 26 vCPU-minutes."]}}